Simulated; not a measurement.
{"formula": "La5GaGe2", "space_group": "I4/mcm", "property": "a calculation that gave no result", "of": {"calculation": "magnetocrystalline anisotropy", "settings": {"functional": "r2SCAN", "self-consistent": false}}, "method": {"name": "magnetocrystalline anisotropy, for the crystal as relaxed in r²SCAN", "program": "dft"}, "notes": ["The remaining notes are on the crystal's structure and ground state.", "r²SCAN can give a metal moments that are too large, or that the real one lacks, and can choose the wrong order."], "caution": "The crystal's structure or ground state is in some doubt; see the notes after the results.", "structure": {"cell": {"a": 8.14, "c": 14.193}, "sites": [["La", "4c", 0, 0, 0], ["La", "16l", 0.1768, 0.6768, 0.1468], ["Ga", "4a", 0, 0, 0.25], ["Ge", "8h", 0.3795, 0.8795, 0]], "relaxed_in": "r²SCAN", "starting_structure": "a calculated one from the Alexandria database"}, "ground_state": {"method": "r²SCAN", "program": "dft", "energy_above_hull_meV_per_atom": 39, "magnetic_order": "ferromagnetic", "kind_of_order_is_decided_in_this_method": false}, "notes_on_the_results": {"notes": ["The anisotropy is not settled, since the spins' response to spin–orbit coupling could not be solved.", "The remaining notes are on the crystal's structure and ground state.", "The magnetic order is undecided, since a rougher run with opposed spins, which are slight within the atomic spheres, ended near or below parallel spins and wasn't followed up."]}, "run_times": {"this_calculation": ["r²SCAN single point with force-theorem magnetic anisotropy, stopped by an error, 2 runs (16 atoms, 5×5×5 k-mesh, spin-polarised): 94 s to 4.0 min each on 16 vCPUs (AMD EPYC)."]}}